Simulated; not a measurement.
{"material": "amorphous La₄₅Si₃₄Al₂₁ oxide", "family": "amorphous high-κ oxides", "design": {"base": "La", "second": "Si", "second_percent": 34, "third": "Al", "third_percent": 21, "fourth": null, "fourth_percent": 0, "nitrogen": 0}, "nominal_atomic_percent": {"Al": 7.87, "La": 16.85, "O": 62.55, "Si": 12.73}, "method": "One cell of this glass, which learned potentials quenched from the melt and DFT then relaxed. One cell's values scatter about the glass's. Springs kept the hot anions from pairing. So fast a quench leaves more disorder than a real glass has, and the composition may really crystallise or unmix. VASP then calculated the cells in r²SCAN+rVV10 at one k-point, without spin. A cell counts as relaxed if no force is over 0.15 eV/Å. A learned potential proposes how the ions follow a strain or a field, and directions in which it slides are pinned. That can leave one cell's modulus a fifth too high. The moduli are Voigt's averages, an upper bound. Neighbours are counted within 1.32 times the cation's usual distance to its three nearest anions, and their means are over the cations. The mean bond length averages each kind of bond's median. The formation energy is from the elements' crystals and molecules, whose runs had their own cutoff and k-meshes, with no correction. The electrons' responses are plain r²SCAN's. The spectrum is of independent electrons on a finer mesh, with the empty bands raised by HSE06's shift. Tauc's line is fitted where α is 30,000 to 200,000 per cm, and no gap is given where it ends well below the cells' lowest transitions. The index is at 633 nm, from ε∞ in a finite field, with that spectrum's dispersion.", "check_against_measurements": {"summary": "Against measurements on dense films and bulk glasses of oxides and oxynitrides, this method's mean error, and its root-mean-square error in a change, were: density 1% low and 5% (45 cases); Young's modulus 18% low and 21% (29 cases); index 1% high and 3% (34 cases); dielectric constant κ 3% low and 37% (76 cases); Tauc gap 13% low and 23% (31 cases, and 1 with no value). Over amorphous materials of all sorts, they were 1% high and 2% for 50 bond lengths, and 1% high and 13% for 53 coordination numbers. No formation energy or thermal conductivity was compared.", "properties": {"density": {"bar": "met", "least_change_taken_as_resolved": "12%"}, "Young's modulus": {"bar": "missed, with an error in a change of 21% (23% among films), against a bar of 11% and 64% for predicting no change", "least_change_taken_as_resolved": "26%"}, "refractive index": {"bar": "missed, with an error in a change of 4.1% among films, against a bar of 3.5% and 19% for predicting no change", "least_change_taken_as_resolved": "7%"}, "dielectric constant κ": {"bar": "missed, with an error in a change of 37% (45% among films), against a bar of 15% and 90% for predicting no change", "least_change_taken_as_resolved": "57%"}, "Tauc gap": {"bar": "missed, with an error in a change of 23%, against a bar of 9% and 39% for predicting no change", "least_change_taken_as_resolved": "26%"}, "mean bond length": {"bar": "missed, with an error in a change of 2.7% among films, against a bar of 2% and 22% for predicting no change", "least_change_taken_as_resolved": "4%"}, "mean coordination number": {"bar": "missed, with an error in a change of 13% (15% among films), against a bar of 10% and 69% for predicting no change", "least_change_taken_as_resolved": "17%"}}}, "atoms_in_the_cell": {"Al": 8, "La": 16, "O": 62, "Si": 13}, "density_g_per_cm3": 4.546, "youngs_modulus_gpa": 70.928, "mean_coordination": 5.514, "mean_bond_length_angstrom": 2.185, "formation_energy_ev_per_atom": -3.394, "static_dielectric_constant": 14.464, "refractive_index": 1.806, "tauc_gap_ev": 5.869, "bulk_modulus_gpa": 56.06, "shear_modulus_gpa": 27.51, "electronic_dielectric_constant": 3.198, "hse06_gap_between_levels_at_gamma_ev": 5.184, "failures": [], "structure_from_the_learned_potential": {"cubic_cell_side_angstrom": 11.188, "positions_angstrom": {"Al": [[9.226, 4.881, 7.022], [5.691, 10.873, 9.94], [9.847, 4.814, 10.262], [1.453, 6.43, 10.571], [7.524, 5.455, 4.341], [4.136, 1.398, 0.851], [1.695, 0.957, 6.206], [7.962, 9.535, 0.654]], "La": [[2.654, 10.395, 2.563], [10.722, 9.631, 6.374], [8.189, 1.622, 0.3], [0.869, 2.045, 0.576], [8.622, 1.614, 4.873], [5.102, 10.997, 5.577], [9.786, 7.529, 2.583], [5.102, 7.521, 3.428], [1.572, 5.834, 7.326], [7.621, 8.931, 8.209], [11.169, 4.575, 4.47], [10.343, 2.13, 8.387], [2.545, 10.794, 9.311], [4.473, 7.325, 9.738], [3.315, 3.48, 3.951], [5.342, 3.337, 9.553]], "O": [[3.105, 7.691, 2.224], [7.732, 5.637, 6.322], [6.534, 3.418, 0.664], [2.188, 4.927, 5.285], [8.732, 0.421, 7.279], [3.31, 3.929, 8.585], [9.8, 9.493, 8.823], [4.688, 2.377, 5.382], [2.751, 0.332, 0.448], [10.329, 2.441, 3.334], [9.219, 5.537, 3.798], [2.356, 10.706, 5.342], [2.939, 1.549, 7.347], [1.376, 1.996, 4.752], [9.094, 4.512, 8.714], [10.625, 0.319, 4.82], [0.788, 9.9, 10.296], [4.816, 1.187, 10.115], [10.666, 5.724, 6.505], [1.515, 8.311, 6.382], [0.84, 8.915, 2.763], [9.95, 3.149, 10.946], [0.985, 3.345, 7.439], [6.064, 5.882, 0.24], [5.606, 6.759, 7.722], [6.594, 0.786, 3.893], [3.659, 9.717, 7.336], [2.284, 7.254, 9.244], [7.289, 10.458, 10.517], [0.77, 0.635, 2.455], [3.623, 1.532, 2.593], [5.788, 0.761, 1.239], [0.552, 0.339, 7.377], [1.884, 3.952, 1.83], [8.84, 8.139, 6.501], [6.232, 11.028, 8.17], [6.756, 5.374, 2.696], [6.881, 9.533, 5.679], [4.602, 9.539, 10.067], [7.479, 7.918, 1.223], [7.042, 3.617, 4.761], [7.154, 7.506, 9.876], [5.268, 9.948, 2.956], [6.715, 1.783, 6.627], [3.68, 3.051, 0.169], [0.694, 6.416, 3.19], [9.639, 9.262, 0.303], [10.05, 0.492, 10.453], [9.283, 9.163, 4.249], [5.799, 4.146, 7.127], [3.862, 8.723, 4.952], [5.517, 5.798, 5.122], [7.511, 1.955, 9.178], [7.797, 10.667, 1.984], [0.286, 5.348, 9.905], [1.563, 1.996, 9.536], [0.858, 7.22, 0.792], [2.995, 5.608, 11.117], [7.415, 7.376, 4.221], [8.83, 5.874, 0.123], [9.464, 3.235, 6.323], [4.442, 4.717, 1.95]], "Si": [[6.016, 3.082, 5.88], [2.794, 9.218, 6.065], [7.495, 6.761, 0.047], [8.067, 8.556, 5.117], [6.042, 4.724, 1.454], [0.202, 1.291, 3.792], [7.368, 0.985, 7.9], [2.253, 2.759, 8.251], [6.313, 11.126, 2.546], [10.392, 10.049, 10.248], [1.49, 7.503, 2.27], [3.147, 4.381, 0.94], [6.105, 5.725, 6.628]]}}, "structure_relaxed_by_dft": {"cubic_cell_side_angstrom": 11.15, "positions_angstrom": {"Al": [[9.165, 4.841, 6.987], [5.685, 10.919, 10.067], [9.818, 4.821, 10.211], [1.419, 6.486, 10.518], [7.465, 5.429, 4.335], [4.127, 1.466, 0.789], [1.703, 0.908, 6.162], [7.959, 9.518, 0.669]], "La": [[2.664, 10.347, 2.447], [10.766, 9.517, 6.315], [8.217, 1.652, 0.335], [0.902, 2.062, 0.581], [8.577, 1.525, 4.878], [5.102, 10.95, 5.563], [9.725, 7.447, 2.53], [5.089, 7.462, 3.371], [1.563, 5.781, 7.316], [7.709, 9.024, 8.235], [11.111, 4.521, 4.447], [10.303, 2.088, 8.365], [2.554, 10.769, 9.271], [4.428, 7.398, 9.684], [3.32, 3.463, 3.923], [5.306, 3.425, 9.511]], "O": [[3.08, 7.654, 2.198], [7.665, 5.612, 6.311], [6.464, 3.349, 0.737], [2.158, 4.881, 5.263], [8.691, 0.406, 7.368], [3.267, 3.93, 8.525], [9.891, 9.442, 8.836], [4.649, 2.316, 5.357], [2.735, 0.402, 0.418], [10.255, 2.378, 3.307], [9.158, 5.508, 3.786], [2.392, 10.609, 5.323], [2.931, 1.511, 7.317], [1.384, 1.954, 4.711], [9.045, 4.487, 8.682], [10.611, 0.27, 4.815], [0.867, 9.851, 10.389], [4.774, 1.282, 10.063], [10.617, 5.676, 6.477], [1.568, 8.204, 6.341], [0.857, 8.913, 2.763], [9.936, 3.161, 10.907], [0.956, 3.291, 7.376], [6.047, 5.812, 0.18], [5.437, 6.627, 7.706], [6.528, 0.867, 3.797], [3.671, 9.634, 7.358], [2.244, 7.317, 9.198], [7.335, 10.451, 10.48], [0.787, 0.618, 2.426], [3.653, 1.586, 2.533], [5.714, 0.616, 1.102], [0.575, 0.275, 7.35], [1.843, 4.013, 1.838], [8.822, 8.116, 6.5], [6.173, 11.006, 8.228], [6.747, 5.393, 2.662], [6.992, 9.657, 5.638], [4.586, 9.58, 10.179], [7.391, 7.905, 1.179], [7.013, 3.577, 4.723], [7.111, 7.477, 9.776], [5.238, 9.914, 2.971], [6.694, 1.727, 6.587], [3.622, 3.122, 0.162], [0.66, 6.41, 3.207], [9.628, 9.198, 0.341], [10.074, 0.485, 10.482], [9.317, 9.064, 4.214], [5.759, 4.075, 7.084], [3.952, 8.629, 4.983], [5.479, 5.726, 5.067], [7.456, 2.005, 9.182], [7.774, 10.649, 1.993], [0.278, 5.388, 9.829], [1.544, 1.984, 9.489], [0.794, 7.189, 0.811], [2.962, 5.67, 11.064], [7.351, 7.372, 4.251], [8.802, 5.887, 0.112], [9.402, 3.194, 6.279], [4.407, 4.779, 1.95]], "Si": [[5.988, 3.021, 5.835], [2.851, 9.124, 6.055], [7.445, 6.747, 11.149], [8.072, 8.545, 5.106], [6.008, 4.71, 1.451], [0.198, 1.248, 3.768], [7.302, 0.997, 7.929], [2.237, 2.733, 8.195], [6.263, 11.089, 2.504], [10.434, 10.001, 10.285], [1.463, 7.482, 2.278], [3.102, 4.452, 0.941], [6.029, 5.665, 6.595]]}}, "run_times": ["melt and quench on the learned potential PET-MAD-S 1.6 (with VASP's single points, to correct its pressure), 6 runs (99 to 104 atoms): 4,815 to 7,504 s each on 4 vCPUs (AMD EPYC, Intel Xeon).", "r²SCAN+rVV10 relaxation in VASP, 6 runs (99 to 104 atoms): 490 to 2,564 s each on 16 vCPUs (AMD EPYC).", "r²SCAN response to a field in VASP, 4 runs (99 to 104 atoms): 2,390 to 3,701 s each on 16 vCPUs (AMD EPYC).", "r²SCAN response to a field in VASP (again, by damped steps, as the Born charges had missed their sum rule) (99 atoms): 3,127 s on 16 vCPUs (AMD EPYC).", "r²SCAN+rVV10 force constants in VASP, 4 runs (99 to 104 atoms): 905 to 1,686 s each on 16 vCPUs (AMD EPYC).", "r²SCAN+rVV10 elastic constants in VASP, 6 runs (99 to 104 atoms): 1,369 to 3,538 s each on 16 vCPUs (AMD EPYC, Intel Xeon).", "HSE06 levels in VASP, 4 runs (99 to 104 atoms): 354 to 445 s each on 16 vCPUs (AMD EPYC).", "r²SCAN optical spectrum in VASP, 4 runs (99 to 104 atoms): 735 to 1,317 s each on 16 vCPUs (AMD EPYC, Intel Xeon).", "r²SCAN response to a field in VASP (again, by damped steps, as the Born charges had missed their sum rule), with no result: 10,067 s on 16 vCPUs (AMD EPYC)."]}